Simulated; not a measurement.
{"formula": "Cs2CaPuCl6", "space_group": "Fm-3m", "property": "band gap", "method": {"name": "HSE06, without phonons or spin–orbit coupling", "program": "dft", "known_error": "We have no test on such magnets, and in our tests on four magnetic dioxides of actinides HSE06 missed the measured gap by 0.3 eV on average."}, "notes": ["Spin–orbit coupling, which is left out, splits the 5f bands of plutonium, and may change this gap markedly.", "HSE06 with spin–orbit coupling isn't set up here for magnets.", "The remaining notes are on the crystal's structure and ground state.", "A partly filled 5f shell has several states in r²SCAN, and a calculation can end in one that is up to 0.1 eV per atom above the lowest, with another gap and another ranking of the magnetic orders. In our tests, r²SCAN put plutonium's dihalides, Pu₂Cl₅ and Pu₂Br₅ 50 to 150 meV per atom below mixtures of the metal and the trihalide. That is doubtful, since a study of the phase diagram of Pu and PuCl₃ found no lower chloride (Los Alamos report LADC-5728).", "r²SCAN puts the filled 5f levels of plutonium too high and the empty ones too low, so the real gap may be much wider than r²SCAN's, as it was by 1.5 to 2 eV in our tests of three dioxides.", "The ground state's two gaps alone don't show whether spin–orbit coupling has inverted the bands.", "r²SCAN+rVV10 can choose the wrong magnetic order, or give one to a crystal that really has none."], "caution": "The crystal's structure or ground state is in some doubt; see the notes after the results.", "values": {"band_gap_eV": 1.55, "gap_type": "direct", "valence_top_at": "Γ", "conduction_bottom_at": "Γ", "least_direct_gap_eV": 1.55, "band_gap_with_spin_orbit_eV": null}, "structure": {"cell": {"a": 10.955}, "sites": [["Cs", "8c", 0.25, 0.25, 0.25], ["Ca", "4a", 0, 0, 0], ["Pu", "4b", 0.5, 0.5, 0.5], ["Cl", "24e", 0.2446, 0, 0]], "relaxed_in": "r²SCAN+rVV10", "starting_structure": "a calculated one from the Alexandria database"}, "ground_state": {"method": "r²SCAN+rVV10", "program": "dft", "energy_above_hull_meV_per_atom": 29, "band_gap_eV": 0.42, "band_gap_with_spin_orbit_eV": 0.1, "magnetic_order": "ferromagnetic"}, "notes_on_the_results": {"notes": ["Both edges belong to the majority spin.", "The remaining notes are on the crystal's structure and ground state.", "The ground state's moments on plutonium are the spins alone, without the orbital moments that spin–orbit coupling brings. The real moments on plutonium, and their order, may be quite different, or they may vanish.", "A distortion to a lower symmetry strains the crystal by up to 0.3% and shifts atoms by up to 0.02 Å, which is averaged out in the structure that is given."]}, "run_times": {"this_property": ["HSE06 single point with band energies, 2 runs (10 atoms, 3×3×3 k-mesh, bands at 4 k-points, spin-polarised): 2.2 to 3.2 min each on 16 vCPUs (Intel Xeon).", "PBEsol+U single point, 2 runs (10 atoms, 2×2×2 k-mesh, spin-polarised): 6 s each on 4 vCPUs (Intel Xeon).", "PBEsol+U search for the lowest filling of the orbitals (10 atoms, 2×2×2 k-mesh, spin-polarised, light settings): 22 s on 4 vCPUs (Intel Xeon).", "Together these used 89 vCPU-minutes."]}}